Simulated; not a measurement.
{"formula": "Zr5Zn4In", "space_group": "P4/mmm", "property": "plasma frequency and Fermi velocity", "method": {"name": "r²SCAN", "program": "The DFT code and BoltzTraP2 26.3.1", "known_error": "In our tests on 28 metals, its plasma frequencies missed the measured ones by 13% in the median and were mostly too high, most of all in the magnets Fe and FeSn, at 1.7 and 2.6 times the measured."}, "notes": ["BoltzTraP2 interpolated the bands from 693 irreducible k-points. The sums over the Fermi surface are at 300 K, without spin–orbit coupling. The plasma frequency is Drude's, unscreened. All electrons are taken to have one mean free path λ, which isn't calculated. Correlations that make electrons heavier are left out."], "values": {"plasma_frequency_eV": 2.61, "rms_fermi_velocity_1e5_m_per_s": 3.59, "resistivity_times_mean_free_path_1e-16_ohm_m2": 27.3, "lowest_plasma_frequency_eV": 1.41, "highest_plasma_frequency_eV": 3.03, "resistivity_times_mean_free_path_along_best_axis_1e-16_ohm_m2": 20.1, "resistivity_times_mean_free_path_along_worst_axis_1e-16_ohm_m2": 96.7}, "structure": {"cell": {"a": 3.277, "c": 17.773}, "sites": [["Zr", "1a", 0, 0, 0], ["Zr", "2g", 0, 0, 0.1904], ["Zr", "2g", 0, 0, 0.3843], ["Zn", "2h", 0.5, 0.5, 0.095], ["Zn", "2h", 0.5, 0.5, 0.2854], ["In", "1d", 0.5, 0.5, 0.5]], "relaxed_in": "r²SCAN", "starting_structure": "a calculated one from the Alexandria database"}, "ground_state": {"method": "r²SCAN", "program": "dft", "energy_above_hull_meV_per_atom": 28, "magnetic_order": "none"}, "notes_on_the_results": {"notes": ["The plasma frequency is 3.03 eV in the ab plane and 1.41 along c, with a root mean square of 2.61. On their own k-mesh, these sums have 0.39 states per eV and atom at the Fermi level.", "The resistivity times λ is 20.1 × 10⁻¹⁶ Ω m² in the ab plane and 96.7 along c, with a harmonic mean of 27.3."]}, "run_times": {"this_property": ["r²SCAN single point with band energies (10 atoms, 288 k-points, bands at 56 k-points): 20 s on 4 vCPUs (AMD EPYC).", "r²SCAN single point with band energies, 6 runs (10 atoms, 288 k-points): from 10 s (bands at 128 k-points) to 27 s (bands at 320 k-points) on 16 vCPUs, summing to 1.9 min.", "BoltzTraP2, band interpolation and Boltzmann transport, 4 runs (10 atoms): from 2 s (7 bands, 56 irreducible k-points) to 5 s (8 bands, 693 irreducible k-points) on 4 vCPUs (AMD EPYC), summing to 13 s.", "Together these used 32 vCPU-minutes."]}}